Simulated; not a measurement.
{"formula": "CaBiTaO5", "space_group": "Pbca", "property": "effective masses", "method": {"name": "r²SCAN without spin–orbit coupling or phonons, as the bare bands' conductivity masses, averaged over each edge's carriers at 300 K", "program": "The DFT code and BoltzTraP2 26.3.1"}, "notes": ["A carrier's mass is the harmonic mean over directions.", "The distance to the next band is the least at one k-point, among the states within 0.1 eV of the edge.", "Spin–orbit coupling on its heavy atoms can change the masses markedly.", "Coordinates of k are in the reciprocal axes of the conventional cell.", "The remaining notes are on the crystal's structure and ground state.", "With spin–orbit coupling a gap in r²SCAN is usually too narrow, so it needn't be nearer the real one than the gap without."], "caution": "Some of these results are doubtful; see the notes after them.", "values": {"electron_mass_mₑ": 0.77, "electron_masses_by_direction_mₑ": {"along c": 0.62, "along a": 0.72, "along b": 1.1}, "electron_density_of_states_mass_mₑ": 0.75, "effective_density_of_conduction_states_at_300_K_per_cm3": 1.6e+19, "conduction_bottom_at": "Γ", "distance_to_the_next_conduction_band_eV": 0.05, "hole_mass_mₑ": 5.3, "hole_masses_by_direction_mₑ": {"along a": 2.9, "along b": 7.7, "along c": 12}, "hole_density_of_states_mass_mₑ": 7.2, "effective_density_of_valence_states_at_300_K_per_cm3": 4.9e+20, "valence_top_at": "near k = (0.3, 0, 0)", "distance_to_the_next_valence_band_eV": 0.0}, "structure": {"cell": {"a": 5.482, "b": 16.082, "c": 10.413}, "sites": [["Ca", "8c", 0.0257, 0.069, 0.1342], ["Bi", "8c", 0.0431, 0.7434, 0.145], ["Ta", "8c", 0.0313, 0.5748, 0.8825], ["O", "8c", 0.0911, 0.1758, 0.6918], ["O", "8c", 0.222, 0.6387, -0.0047], ["O", "8c", 0.2158, 0.031, 0.5084], ["O", "8c", 0.2534, 0.5232, 0.7646], ["O", "8c", 0.2461, 0.6683, 0.2761]], "relaxed_in": "r²SCAN", "starting_structure": "a calculated one from the Alexandria database"}, "ground_state": {"method": "r²SCAN", "program": "dft", "energy_above_hull_meV_per_atom": 30, "magnetic_order": "none"}, "notes_on_the_results": {"notes": ["The remaining notes are on the crystal's structure and ground state.", "The ground state's band edges weren't searched for again with spin–orbit coupling, so its gap with that may be too wide.", "Without spin–orbit coupling, a wide gap in r²SCAN of an oxide of Bi is typically within about 10% of the measured edge of absorption."], "on_the_method": {"known_error": "We have no test on bands as narrow as its holes', whose masses depend strongly on the functional, and whose real carriers often hop as small polarons."}}, "run_times": {"this_property": ["r²SCAN single point with band energies, 7 runs (64 atoms, 12 k-points): from 12 s (bands at 18 k-points) to 4.5 min (bands at 320 k-points) on 16 vCPUs, summing to 13 min.", "BoltzTraP2, band interpolation and Boltzmann transport (64 atoms, 14 bands, 418 irreducible k-points): 5 s on 4 vCPUs (AMD EPYC).", "Together these used 3.5 vCPU-hours."]}}